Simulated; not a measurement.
{"material": "amorphous SiO₂/largely crystalline HfO₂ with an oxide layer of 75% P and 25% Po", "family": "dipole layers between amorphous silica and largely crystalline hafnia", "design": {"dopant": "P", "codopant": "Po", "share": 25}, "added_cations_1e14_per_cm2": {"P": 5.44, "Po": 1.81}, "method": "Learned potentials made this structure. NEP89 quenched the two films, and PET-MAD relaxed them, and then, with every mass set to 25 u, melted the middle of the stack at 5000 K, held it at 3200 K for 4.5 ps, cooled it to 1400 K in 9 ps and then to 100 K, and relaxed it. r²SCAN at 500 eV (PAW, Γ point, dipole correction) then relaxed it for up to 12 steps, towards 0.12 eV/Å. Atoms tagged 0 stayed where the potentials put them, and those tagged 2 moved as one body. The undoped stacks' and crystalline oxides' values were calculated beforehand in the DFT code, with the same PAW files. A threshold shift is the vacuum step of a blank, which is the same stack with a layer of HfO₂, less this stack's. In trials with P alone, no chain of bonds joined the silica to the hafnia in 3 of 16 cells. The shift of such a cell is that of two separate faces with the oxide between them, and not of a bonded gate stack.", "check_against_measurements": "This method missed its check: for six elements, differences between mean shifts were 0.32 V off, where 0.25 was allowed and predicting no change gives 0.44. That supports a large change's direction, and not its size. The other quantities are unchecked. No measured shift was compared for P. No measured shift was compared for Po.", "limits": "There is no silicon channel, gate metal or fixed charge, and the layer was put at the interface by hand. The potentials have no explicit long-range electrostatics. PET-MAD's energies favour large dipoles more than r²SCAN's do, so it probably exaggerates differences between layers. The slab's free faces can set its gap. The melt's height is fixed by an assumed volume for each oxide, which the added thickness mostly repeats.", "note": "This is one small glass. Its step scatters from glass to glass by 0.6 to 1.2 V, depending on the layer, so only the mean of many is a prediction. A state's shares are as the DFT code divides it among the atoms, and another division would give other shares.", "zero_of_the_shifts": "The blank only adds HfO₂ to HfO₂, which should shift nothing, yet its vacuum step lies 0.26 ± 0.05 V from that of the stack with no layer, for an unknown cause. So the zero of these shifts is unsure by about that much, and those from the blank were mostly more negative than the measured ones.", "threshold_shift_of_all_cells_V": {"mean": -1.216, "standard_error": 0.086, "cells": 121, "mean_from_the_stack_with_no_layer": -0.967}, "r2SCAN": {"vacuum_step_hafnia_less_silica_eV": -0.594, "slab_gap_eV": 2.604, "highest_filled_state_shares": {"O": 0.95, "Si": 0.0, "Hf": 0.05, "P": 0.0, "Po": 0.0}, "lowest_empty_state_shares": {"O": 0.44, "Si": 0.02, "Hf": 0.03, "P": 0.0, "Po": 0.5}, "threshold_shift_V": -1.405, "largest_force_left_eV_per_angstrom": 0.051, "dopants": {"P": {"effective_coordination_number": 3.95, "oxygen_bond_angstrom": 1.538, "share_of_its_oxygens_on_Si": 0.17, "share_of_its_oxygens_on_Hf": 0.71}, "Po": {"effective_coordination_number": 3.64, "oxygen_bond_angstrom": 2.089, "share_of_its_oxygens_on_Si": 0.43, "share_of_its_oxygens_on_Hf": 0.29}}, "Si_O_Si_bridges": 43, "oxygens_on_one_Si": 10, "O_O_bonds": 0}, "HSE06_on_that_structure": {"vacuum_step_hafnia_less_silica_eV": -0.671, "slab_gap_eV": 3.58}, "structure_from_the_learned_potentials": {"cell_angstrom": [10.5, 10.5, 30.0], "elements": "O O O O Si O O Si O O O Si O O Si O O Si O O O O O O O O O O Si O Si O Si O O Si O Si O O O O Si O Si O O Si O O Si Si Si O O Si O O O O O Si Si O Si Si O Si Si Si O O O O O O O O O O O Hf Hf O Hf Hf O O O O O O O O O O O O O Hf O Hf O Hf O O O Hf O O O O Hf O O O O O Hf O Hf O Hf Hf Hf Hf Hf Hf Hf Hf O O O Hf Hf O O Hf O O O Hf O Hf O P P O O O O O P O O O O O Po O O O O O O P P P Po O O", "tags": "101111010100111100110011010010011000100010010101010101110000000101001001112111112221212111222121222222121211122211112212112111112122122222221112111111111111111111111111111", "positions_angstrom": [[0.882, 1.784, 9.917], [8.316, 8.392, 5.373], [6.191, 3.935, 10.903], [10.23, 2.562, 12.175], [3.58, 4.283, 12.787], [1.931, 3.251, 17.66], [6.318, 6.711, 5.194], [5.497, 2.526, 11.323], [1.421, 1.264, 5.448], [6.567, 10.322, 10.24], [6.534, 1.057, 5.873], [5.37, 5.598, 5.886], [4.032, 9.685, 10.13], [4.441, 5.226, 9.508], [9.089, 8.719, 12.949], [1.094, 1.214, 14.947], [9.181, 1.003, 5.514], [1.27, 0.757, 8.745], [8.273, 10.022, 12.4], [8.813, 1.206, 10.481], [0.269, 9.429, 5.649], [5.67, 9.144, 5.681], [8.593, 7.437, 12.11], [3.123, 7.469, 9.002], [2.613, 5.385, 7.489], [6.525, 6.546, 10.659], [7.86, 4.992, 8.05], [8.038, 2.604, 7.231], [5.423, 5.364, 10.792], [3.978, 0.631, 5.649], [2.709, 4.539, 6.105], [9.114, 6.146, 9.978], [2.719, 8.769, 9.922], [3.137, 3.019, 6.402], [5.168, 0.045, 7.946], [8.206, 8.943, 8.273], [1.513, 9.743, 9.391], [0.126, 0.5, 6.032], [1.202, 4.577, 5.513], [2.591, 0.856, 7.818], [4.231, 2.873, 12.28], [9.595, 8.329, 7.695], [6.825, 8.054, 5.956], [6.179, 3.206, 14.665], [2.78, 1.459, 6.317], [4.887, 1.734, 10.029], [8.992, 4.563, 5.711], [8.044, 7.15, 10.638], [10.44, 6.802, 5.72], [6.651, 1.622, 12.029], [10.389, 5.257, 6.193], [0.291, 0.268, 16.06], [3.793, 6.082, 8.33], [0.222, 9.014, 12.68], [9.519, 3.633, 9.791], [7.598, 0.5, 11.312], [3.939, 5.173, 5.217], [8.042, 10.459, 7.708], [7.034, 8.044, 7.584], [0.086, 0.824, 7.644], [4.993, 6.322, 7.287], [9.786, 8.22, 6.079], [7.77, 4.099, 6.701], [8.204, 8.558, 9.831], [9.235, 4.966, 8.92], [5.147, 0.198, 9.554], [6.305, 4.276, 6.042], [5.329, 0.082, 6.323], [9.983, 2.319, 10.582], [7.97, 1.132, 6.596], [10.423, 5.112, 7.828], [1.316, 9.479, 16.019], [4.021, 2.047, 15.079], [9.812, 3.542, 21.22], [5.697, 7.089, 24.752], [8.983, 7.621, 17.249], [3.674, 6.548, 16.664], [6.113, 7.684, 16.27], [4.392, 3.602, 21.155], [4.326, 9.01, 18.945], [8.46, 1.837, 22.989], [1.74, 8.834, 24.378], [4.326, 0.086, 23.278], [3.155, 0.502, 17.28], [9.574, 3.587, 23.278], [5.636, 5.291, 20.58], [5.738, 5.332, 22.796], [7.202, 9.995, 17.797], [8.877, 3.799, 14.244], [4.505, 4.934, 18.932], [8.139, 7.083, 24.804], [2.888, 0.085, 24.802], [3.211, 5.336, 22.99], [4.832, 3.922, 16.654], [0.447, 7.087, 24.75], [4.59, 1.951, 19.156], [5.697, 3.585, 24.753], [0.49, 8.833, 22.793], [2.888, 3.585, 24.806], [1.739, 5.335, 24.378], [8.139, 0.084, 24.802], [6.992, 8.834, 24.379], [9.889, 5.665, 18.576], [1.74, 1.833, 24.378], [9.944, 7.096, 21.125], [0.488, 5.336, 22.792], [4.727, 0.055, 21.033], [5.439, 8.602, 20.45], [4.571, 6.992, 21.227], [3.211, 1.836, 22.989], [8.462, 8.834, 22.989], [8.459, 5.336, 22.988], [3.358, 0.204, 19.256], [1.93, 7.548, 13.846], [2.138, 1.895, 20.14], [0.557, 7.842, 18.71], [8.139, 3.587, 24.805], [5.738, 1.827, 22.796], [3.154, 3.525, 19.358], [0.487, 1.826, 22.794], [5.451, 5.967, 17.41], [9.803, 0.173, 21.239], [6.99, 1.833, 24.38], [0.088, 8.95, 20.427], [2.279, 7.591, 15.851], [0.039, 5.264, 20.501], [3.039, 0.329, 15.387], [7.953, 9.0, 16.125], [4.325, 3.586, 23.282], [5.925, 2.046, 20.637], [2.888, 7.085, 24.803], [5.739, 8.833, 22.795], [6.198, 6.719, 19.189], [9.576, 0.086, 23.277], [6.991, 5.335, 24.38], [3.211, 8.835, 22.988], [0.448, 3.587, 24.748], [4.326, 7.087, 23.279], [5.698, 0.086, 24.751], [0.447, 0.085, 24.75], [7.374, 9.114, 20.175], [0.266, 1.821, 20.695], [6.895, 3.756, 20.452], [9.576, 7.086, 23.276], [8.861, 8.369, 14.472], [7.875, 10.162, 19.157], [0.517, 2.688, 17.613], [1.848, 4.801, 20.161], [7.504, 1.051, 19.733], [7.243, 5.16, 16.634], [3.975, 4.424, 14.389], [2.496, 9.941, 13.361], [1.755, 8.726, 12.854], [9.236, 0.078, 15.892], [6.321, 9.658, 14.974], [10.263, 2.859, 18.926], [9.376, 9.912, 18.974], [10.247, 3.311, 16.437], [7.866, 3.407, 15.987], [4.353, 5.482, 12.021], [3.967, 8.976, 15.554], [0.543, 1.129, 17.45], [1.751, 9.848, 20.137], [2.249, 8.257, 11.44], [1.968, 4.251, 12.715], [4.752, 3.386, 15.255], [5.394, 8.418, 15.042], [10.24, 6.935, 17.78], [0.422, 3.263, 13.92], [0.677, 6.608, 16.583], [5.189, 7.572, 13.864]]}, "structure_after_r2SCAN": {"cell_angstrom": [10.5, 10.5, 30.0], "elements": "O O O O Si O O Si O O O Si O O Si O O Si O O O O O O O O O O Si O Si O Si O O Si O Si O O O O Si O Si O O Si O O Si Si Si O O Si O O O O O Si Si O Si Si O Si Si Si O O O O O O O O O O O Hf Hf O Hf Hf O O O O O O O O O O O O O Hf O Hf O Hf O O O Hf O O O O Hf O O O O O Hf O Hf O Hf Hf Hf Hf Hf Hf Hf Hf O O O Hf Hf O O Hf O O O Hf O Hf O P P O O O O O P O O O O O Po O O O O O O P P P Po O O", "tags": "101111010100111100110011010010011000100010010101010101110000000101001001112111112221212111222121222222121211122211112212112111112122122222221112111111111111111111111111111", "positions_angstrom": [[0.878, 1.78, 9.918], [8.316, 8.392, 5.373], [6.217, 3.974, 10.856], [10.253, 2.587, 12.172], [3.533, 4.438, 12.636], [1.843, 3.688, 17.458], [6.318, 6.711, 5.194], [5.474, 2.591, 11.278], [1.421, 1.264, 5.448], [6.558, 10.36, 10.216], [6.534, 1.057, 5.873], [5.37, 5.598, 5.886], [4.019, 9.722, 10.112], [4.454, 5.227, 9.497], [9.107, 8.81, 12.884], [1.133, 1.632, 14.703], [9.181, 1.003, 5.514], [1.27, 0.757, 8.745], [8.24, 10.074, 12.353], [8.794, 1.254, 10.469], [0.269, 9.429, 5.649], [5.67, 9.144, 5.681], [8.634, 7.478, 12.105], [3.14, 7.479, 8.989], [2.613, 5.385, 7.489], [6.572, 6.587, 10.611], [7.86, 4.992, 8.05], [8.038, 2.604, 7.231], [5.474, 5.413, 10.746], [3.978, 0.631, 5.649], [2.709, 4.539, 6.105], [9.144, 6.166, 9.966], [2.726, 8.786, 9.889], [3.137, 3.019, 6.402], [5.168, 0.045, 7.946], [8.206, 8.943, 8.273], [1.505, 9.737, 9.361], [0.126, 0.5, 6.032], [1.202, 4.577, 5.513], [2.591, 0.856, 7.818], [4.184, 3.004, 12.183], [9.595, 8.329, 7.695], [6.825, 8.054, 5.956], [6.17, 3.739, 14.331], [2.78, 1.459, 6.317], [4.87, 1.772, 9.997], [8.992, 4.563, 5.711], [8.09, 7.181, 10.631], [10.44, 6.802, 5.72], [6.605, 1.674, 12.004], [10.389, 5.257, 6.193], [0.3, 0.671, 15.809], [3.793, 6.082, 8.33], [0.214, 9.132, 12.544], [9.528, 3.646, 9.789], [7.566, 0.563, 11.285], [3.939, 5.173, 5.217], [8.042, 10.459, 7.708], [7.034, 8.044, 7.584], [0.086, 0.824, 7.644], [4.993, 6.322, 7.287], [9.786, 8.22, 6.079], [7.77, 4.099, 6.701], [8.225, 8.59, 9.832], [9.235, 4.966, 8.92], [5.135, 0.23, 9.544], [6.305, 4.276, 6.042], [5.329, 0.082, 6.323], [9.988, 2.336, 10.584], [7.97, 1.132, 6.596], [10.423, 5.112, 7.828], [1.313, 9.884, 15.812], [4.27, 2.258, 14.965], [9.715, 4.048, 20.991], [5.556, 7.601, 24.541], [8.913, 8.092, 17.134], [3.688, 6.889, 16.478], [6.114, 8.075, 16.102], [4.252, 4.107, 20.945], [4.198, 9.497, 18.779], [8.318, 2.349, 22.779], [1.598, 9.346, 24.168], [4.185, 0.598, 23.068], [3.086, 0.909, 17.075], [9.432, 4.099, 23.068], [5.522, 5.782, 20.38], [5.597, 5.844, 22.585], [7.148, 10.542, 17.506], [8.918, 4.267, 13.982], [4.448, 5.363, 18.694], [7.998, 7.595, 24.594], [2.746, 0.597, 24.592], [3.069, 5.848, 22.78], [4.95, 4.256, 16.447], [0.305, 7.599, 24.54], [4.464, 2.441, 18.954], [5.556, 4.097, 24.543], [0.348, 9.345, 22.583], [2.746, 4.097, 24.596], [1.598, 5.847, 24.168], [7.997, 0.596, 24.592], [6.85, 9.346, 24.169], [9.79, 6.107, 18.418], [1.598, 2.345, 24.168], [9.776, 7.612, 20.93], [0.346, 5.848, 22.581], [4.59, 0.562, 20.834], [5.321, 9.127, 20.285], [4.461, 7.494, 20.999], [3.069, 2.348, 22.779], [8.32, 9.346, 22.779], [8.318, 5.848, 22.778], [3.241, 0.704, 19.084], [1.907, 7.745, 13.807], [2.026, 2.404, 19.943], [0.474, 8.289, 18.578], [7.997, 4.099, 24.595], [5.596, 2.339, 22.586], [3.032, 4.038, 19.178], [0.346, 2.338, 22.584], [5.493, 6.339, 17.216], [9.645, 0.688, 21.024], [6.849, 2.345, 24.17], [-0.055, 9.46, 20.246], [2.27, 7.954, 15.779], [-0.053, 5.789, 20.358], [3.083, 0.671, 15.214], [7.947, 9.426, 15.933], [4.183, 4.098, 23.072], [5.794, 2.542, 20.436], [2.746, 7.597, 24.593], [5.597, 9.345, 22.585], [6.167, 7.124, 18.974], [9.435, 0.598, 23.066], [6.849, 5.847, 24.17], [3.069, 9.347, 22.778], [0.306, 4.099, 24.537], [4.184, 7.599, 23.069], [5.556, 0.598, 24.541], [0.305, 0.597, 24.54], [7.237, 9.593, 19.87], [0.149, 2.313, 20.491], [6.767, 4.233, 20.279], [9.435, 7.598, 23.066], [8.91, 8.55, 14.426], [7.763, 10.675, 18.901], [0.443, 3.096, 17.389], [1.749, 5.347, 19.94], [7.352, 1.536, 19.502], [7.309, 5.595, 16.376], [3.769, 4.56, 14.274], [2.455, 10.131, 13.193], [1.744, 8.878, 12.761], [9.252, 0.469, 15.573], [6.32, 9.99, 14.724], [10.145, 3.235, 18.673], [9.27, 10.426, 18.752], [10.188, 3.705, 16.196], [7.854, 3.863, 15.657], [4.432, 5.607, 11.979], [3.977, 9.332, 15.4], [0.506, 1.542, 17.19], [1.593, 10.388, 19.934], [2.254, 8.295, 11.402], [1.935, 4.453, 12.452], [4.799, 3.694, 15.064], [5.393, 8.758, 14.86], [10.161, 7.379, 17.646], [0.434, 3.585, 13.757], [0.615, 7.041, 16.466], [5.162, 7.888, 13.707]]}, "run_times": ["melt and quench of 2 cells with the learned potential PET-MAD, 64 runs (171 atoms): 2,550 to 6,141 s each on 4 vCPUs (AMD EPYC, Intel Xeon).", "r²SCAN relaxation, 126 runs (171 atoms): 370 to 3,231 s each on 16 vCPUs (AMD EPYC, Intel Xeon).", "HSE06 single point, 4 runs (171 atoms): 713 to 1,000 s each on 16 vCPUs (AMD EPYC)."]}